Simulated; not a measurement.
{"material": "amorphous SiO₂/largely crystalline HfO₂ with an oxide layer of 75% La and 25% Sm", "family": "dipole layers between amorphous silica and largely crystalline hafnia", "design": {"dopant": "La", "codopant": "Sm", "share": 25}, "added_cations_1e14_per_cm2": {"La": 5.44, "Sm": 1.81}, "method": "Learned potentials made this structure. NEP89 quenched the two films, and PET-MAD relaxed them, and then, with every mass set to 25 u, melted the middle of the stack at 5000 K, held it at 3200 K for 4.5 ps, cooled it to 1400 K in 9 ps and then to 100 K, and relaxed it. r²SCAN in our DFT code at 500 eV (PAW, Γ point, dipole correction) then relaxed it for up to 12 steps, towards 0.12 eV/Å. Atoms tagged 0 stayed where the potentials put them, and those tagged 2 moved as one body. The undoped stacks' and crystalline oxides' values were calculated beforehand in our DFT code, with the same PAW files. A threshold shift is the vacuum step of a blank, which is the same stack with a layer of HfO₂, less this stack's. The learned potential is poor for open 4f shells, so it melted Y in place of Sm, and only the DFT relaxation tells the two apart. There Sm is trivalent, with its 4f electrons held in the core, so their levels are left out of the gap.", "check_against_measurements": "This method missed its check: for six elements, differences between mean shifts were 0.32 V off, where 0.25 was allowed and predicting no change gives 0.44. That supports a large change's direction, and not its size. The other quantities are unchecked. No measured shift was compared for Sm.", "limits": "There is no silicon channel, gate metal or fixed charge, and the layer was put at the interface by hand. The potentials have no explicit long-range electrostatics. PET-MAD's energies favour large dipoles more than r²SCAN's do, so it probably exaggerates differences between layers. The slab's free faces can set its gap. The melt's height is fixed by an assumed volume for each oxide, which the added thickness mostly repeats.", "note": "This is one small glass. Its step scatters from glass to glass by 0.6 to 1.2 V, depending on the layer, so only the mean of many is a prediction. A state's shares are as our DFT code divides it among the atoms, and another division would give other shares.", "caution": "Some of these results are doubtful; see the notes after them.", "zero_of_the_shifts": "The blank only adds HfO₂ to HfO₂, which should shift nothing, yet its vacuum step lies 0.26 ± 0.05 V from that of the stack with no layer, for an unknown cause. So the zero of these shifts is unsure by about that much, and those from the blank were mostly more negative than the measured ones.", "threshold_shift_of_all_cells_V": {"mean": -0.629, "standard_error": 0.072, "cells": 127, "mean_from_the_stack_with_no_layer": -0.373}, "r2SCAN": {"vacuum_step_hafnia_less_silica_eV": -1.956, "slab_gap_eV": 3.75, "highest_filled_state_shares": {"O": 0.94, "Si": 0.04, "Hf": 0.0, "La": 0.01, "Sm": 0.0}, "lowest_empty_state_shares": {"O": 0.4, "Si": 0.0, "Hf": 0.6, "La": 0.0, "Sm": 0.0}, "threshold_shift_V": 0.431, "largest_force_left_eV_per_angstrom": 0.119, "dopants": {"La": {"effective_coordination_number": 4.53, "oxygen_bond_angstrom": 2.396, "share_of_its_oxygens_on_Si": 0.58, "share_of_its_oxygens_on_Hf": 0.33}, "Sm": {"effective_coordination_number": 5.87, "oxygen_bond_angstrom": 2.37, "share_of_its_oxygens_on_Si": 0.33, "share_of_its_oxygens_on_Hf": 0.67}}, "Si_O_Si_bridges": 43, "oxygens_on_one_Si": 10, "O_O_bonds": 0}, "structure_from_the_learned_potentials": {"cell_angstrom": [10.5, 10.5, 29.0], "elements": "O Si Si O O O Si O O O O Si O Si Si O Si Si O O O Si Si O O O O O O O O O Si O O O Si Si O O O Si O O O O Si O Si O Si O O O O Si O O Si Si O O Si Si O O Si O Si O O O Hf O O Hf O O Hf O O O Hf Hf Hf O O Hf O O Hf O O Hf O O O Hf O O O O O O Hf Hf O O O O O O O O O O O Hf Hf O O O O O O Hf Hf O O Hf O O Hf Hf Hf O O O O Hf O Hf Hf Hf O La O O La La Sm O O La O La O O O La O Sm O O", "tags": "11011110011110101111101110110111100101000000001100000110011111001001000012212211222112212211122211111112211121121222122111212212221122222111122111111111111111111111", "positions_angstrom": [[1.473, 2.687, 9.614], [1.907, 8.15, 9.193], [0.545, 3.571, 8.637], [1.237, 4.141, 11.976], [10.325, 4.581, 9.76], [8.423, 4.633, 11.682], [4.852, 2.205, 11.431], [4.433, 6.752, 5.05], [5.133, 9.379, 5.546], [8.767, 8.815, 13.831], [4.873, 5.578, 9.296], [10.027, 8.283, 11.049], [1.27, 1.525, 12.027], [8.955, 9.348, 6.686], [8.277, 10.329, 13.804], [5.259, 4.156, 5.106], [1.526, 4.93, 13.39], [10.479, 0.527, 11.866], [4.554, 8.982, 13.183], [5.161, 1.498, 10.028], [9.744, 6.798, 11.732], [8.358, 6.497, 7.94], [5.294, 10.406, 13.377], [6.038, 5.871, 11.845], [3.438, 2.992, 11.318], [4.256, 7.725, 7.487], [8.635, 6.432, 9.523], [2.043, 6.449, 13.296], [6.817, 6.023, 7.864], [6.024, 3.18, 12.037], [0.174, 4.87, 14.362], [9.376, 0.869, 13.046], [5.911, 0.249, 9.278], [9.848, 2.943, 7.663], [9.446, 10.3, 7.9], [5.738, 9.359, 10.035], [4.066, 5.213, 5.484], [1.836, 2.842, 11.203], [5.896, 3.523, 7.516], [5.955, 1.586, 5.591], [10.474, 4.151, 5.373], [6.244, 3.152, 5.97], [1.408, 8.662, 7.724], [2.59, 8.597, 5.483], [10.284, 9.016, 5.761], [8.441, 7.936, 7.26], [6.78, 4.533, 11.433], [9.908, 0.855, 10.37], [6.064, 0.06, 6.204], [7.864, 3.404, 5.784], [1.165, 8.214, 6.19], [2.559, 4.74, 5.036], [1.379, 4.453, 7.539], [7.484, 0.682, 9.317], [4.495, 1.087, 12.564], [1.242, 4.994, 5.988], [0.971, 6.608, 6.019], [2.542, 6.608, 9.104], [9.362, 5.53, 10.671], [8.902, 10.458, 9.444], [8.781, 9.072, 10.332], [6.868, 4.115, 9.835], [9.262, 3.897, 6.448], [3.867, 6.323, 8.277], [2.923, 8.939, 10.098], [5.434, 0.229, 7.704], [4.122, 8.143, 5.889], [0.488, 7.846, 9.869], [6.134, 4.733, 8.577], [9.126, 5.378, 7.09], [7.634, 10.082, 6.047], [3.843, 5.244, 7.083], [4.103, 2.158, 18.506], [5.668, 7.584, 22.147], [5.667, 10.307, 21.954], [0.265, 2.177, 18.516], [9.167, 7.583, 22.146], [7.419, 5.097, 23.908], [0.424, 7.572, 18.264], [2.062, 6.14, 18.235], [9.17, 10.306, 21.954], [0.417, 2.656, 23.958], [9.168, 3.804, 23.535], [9.344, 4.974, 19.841], [7.434, 2.013, 18.371], [3.917, 5.098, 23.908], [9.166, 2.333, 22.146], [3.903, 7.664, 17.831], [3.917, 7.906, 23.96], [7.417, 2.656, 23.964], [9.177, 10.004, 19.798], [0.359, 0.984, 20.278], [7.298, 7.54, 16.371], [9.169, 9.053, 23.537], [0.418, 7.905, 23.96], [0.418, 10.348, 23.911], [5.717, 5.982, 18.139], [2.188, 5.13, 19.916], [0.577, 7.074, 16.235], [7.749, 4.873, 14.905], [7.419, 5.905, 20.179], [7.4, 0.888, 20.241], [7.475, 8.803, 20.041], [0.416, 5.098, 23.908], [2.168, 3.803, 23.535], [7.522, 7.379, 18.395], [3.943, 6.235, 20.318], [3.879, 8.946, 19.772], [7.417, 10.346, 23.911], [4.017, 0.945, 20.266], [5.948, 3.183, 19.104], [9.169, 5.057, 21.951], [0.424, 3.117, 16.726], [2.168, 10.306, 21.954], [5.668, 5.058, 21.952], [5.668, 2.332, 22.148], [9.238, 6.083, 18.207], [5.668, 3.804, 23.535], [7.417, 6.468, 22.435], [7.992, 0.48, 15.253], [0.408, 6.312, 20.282], [3.626, 3.791, 19.574], [2.168, 2.332, 22.146], [5.714, 0.706, 18.096], [3.918, 2.656, 23.961], [3.917, 1.217, 22.437], [5.493, 4.975, 19.849], [7.418, 7.905, 23.962], [2.167, 5.057, 21.952], [2.168, 9.053, 23.536], [0.693, 3.82, 19.611], [0.466, 8.976, 19.906], [0.417, 6.468, 22.434], [5.668, 9.054, 23.537], [0.416, 1.217, 22.436], [2.167, 7.584, 22.144], [3.918, 10.347, 23.912], [2.186, 1.239, 18.363], [9.191, 0.852, 18.186], [2.194, 10.089, 19.718], [7.26, 2.928, 16.634], [7.417, 1.218, 22.437], [3.917, 6.468, 22.434], [5.684, 9.941, 19.849], [3.931, 3.062, 16.738], [3.015, 1.704, 14.832], [0.284, 9.418, 11.977], [4.199, 8.861, 16.321], [4.706, 7.777, 11.138], [2.519, 8.346, 14.73], [6.237, 9.661, 16.312], [8.856, 3.236, 19.077], [2.565, 4.039, 14.318], [9.071, 6.796, 14.801], [5.118, 0.443, 14.894], [5.739, 4.832, 16.036], [1.875, 10.441, 14.754], [6.859, 10.385, 12.939], [3.685, 6.28, 16.241], [8.992, 2.974, 15.103], [2.093, 8.76, 17.998], [1.762, 5.054, 16.231], [5.811, 8.576, 18.26], [9.155, 8.645, 18.159]]}, "structure_after_r2SCAN": {"cell_angstrom": [10.5, 10.5, 29.0], "elements": "O Si Si O O O Si O O O O Si O Si Si O Si Si O O O Si Si O O O O O O O O O Si O O O Si Si O O O Si O O O O Si O Si O Si O O O O Si O O Si Si O O Si Si O O Si O Si O O O Hf O O Hf O O Hf O O O Hf Hf Hf O O Hf O O Hf O O Hf O O O Hf O O O O O O Hf Hf O O O O O O O O O O O Hf Hf O O O O O O Hf Hf O O Hf O O Hf Hf Hf O O O O Hf O Hf Hf Hf O La O O La La Sm O O La O La O O O La O Sm O O", "tags": "11011110011110101111101110110111100101000000001100000110011111001001000012212211222112212211122211111112211121121222122111212212221122222111122111111111111111111111", "positions_angstrom": [[1.505, 2.667, 9.561], [1.905, 8.136, 9.184], [0.545, 3.571, 8.637], [1.353, 4.077, 11.916], [10.36, 4.579, 9.763], [8.468, 4.603, 11.648], [4.918, 2.167, 11.435], [4.433, 6.752, 5.05], [5.133, 9.379, 5.546], [8.724, 8.77, 13.785], [4.875, 5.578, 9.296], [10.055, 8.257, 11.013], [1.414, 1.45, 11.934], [8.955, 9.348, 6.686], [8.4, 10.33, 13.684], [5.259, 4.156, 5.106], [1.786, 4.798, 13.321], [10.619, 0.477, 11.765], [4.747, 8.959, 13.09], [5.202, 1.407, 10.062], [9.785, 6.779, 11.73], [8.358, 6.497, 7.94], [5.42, 10.408, 13.348], [6.09, 5.836, 11.858], [3.54, 2.98, 11.214], [4.256, 7.725, 7.487], [8.644, 6.426, 9.525], [2.291, 6.318, 13.246], [6.817, 6.023, 7.864], [6.097, 3.142, 12.024], [0.465, 4.724, 14.336], [9.533, 0.83, 12.953], [5.943, 0.194, 9.266], [9.848, 2.943, 7.663], [9.446, 10.3, 7.9], [5.798, 9.272, 9.963], [4.066, 5.213, 5.484], [1.948, 2.79, 11.125], [5.896, 3.523, 7.516], [5.955, 1.586, 5.591], [10.474, 4.151, 5.373], [6.244, 3.152, 5.97], [1.408, 8.662, 7.724], [2.59, 8.597, 5.483], [10.284, 9.016, 5.761], [8.441, 7.936, 7.26], [6.824, 4.505, 11.419], [9.985, 0.831, 10.31], [6.064, 0.06, 6.204], [7.864, 3.404, 5.784], [1.165, 8.214, 6.19], [2.559, 4.74, 5.036], [1.379, 4.453, 7.539], [7.505, 0.665, 9.325], [4.557, 1.101, 12.617], [1.242, 4.994, 5.988], [0.971, 6.608, 6.019], [2.542, 6.599, 9.096], [9.387, 5.52, 10.652], [8.924, 10.449, 9.437], [8.812, 9.07, 10.336], [6.883, 4.108, 9.821], [9.262, 3.897, 6.448], [3.867, 6.323, 8.277], [2.902, 8.921, 10.114], [5.434, 0.229, 7.704], [4.122, 8.143, 5.889], [0.477, 7.785, 9.818], [6.134, 4.733, 8.577], [9.126, 5.378, 7.09], [7.634, 10.082, 6.047], [3.843, 5.244, 7.083], [4.652, 1.915, 18.398], [6.21, 7.284, 22.011], [6.208, 10.007, 21.817], [0.793, 1.891, 18.316], [9.709, 7.283, 22.009], [7.961, 4.797, 23.772], [0.919, 7.391, 18.134], [2.611, 6.046, 18.175], [9.712, 10.006, 21.818], [0.959, 2.356, 23.822], [9.709, 3.504, 23.399], [9.888, 4.708, 19.685], [7.973, 1.767, 18.239], [4.458, 4.798, 23.772], [9.707, 2.033, 22.009], [4.384, 7.388, 17.73], [4.458, 7.606, 23.824], [7.959, 2.356, 23.827], [9.674, 9.756, 19.664], [0.912, 0.749, 20.12], [7.815, 7.267, 16.273], [9.711, 8.753, 23.401], [0.96, 7.605, 23.824], [0.96, 10.048, 23.774], [6.236, 5.718, 18.024], [2.734, 4.913, 19.781], [1.004, 6.929, 16.128], [8.086, 4.716, 14.682], [7.965, 5.63, 20.046], [7.942, 0.612, 20.115], [7.978, 8.533, 19.927], [0.958, 4.798, 23.772], [2.71, 3.503, 23.399], [8.019, 7.108, 18.285], [4.494, 5.979, 20.192], [4.377, 8.689, 19.631], [7.959, 10.046, 23.774], [4.536, 0.677, 20.136], [6.488, 2.883, 19.056], [9.711, 4.757, 21.815], [0.97, 2.673, 16.453], [2.71, 10.006, 21.817], [6.21, 4.758, 21.816], [6.21, 2.032, 22.012], [9.776, 5.832, 18.077], [6.21, 3.504, 23.399], [7.959, 6.168, 22.298], [8.233, 0.505, 15.14], [0.934, 6.015, 20.187], [4.166, 3.56, 19.441], [2.71, 2.032, 22.009], [6.253, 0.456, 17.978], [4.459, 2.356, 23.825], [4.459, 0.917, 22.3], [6.033, 4.697, 19.716], [7.96, 7.605, 23.826], [2.708, 4.757, 21.816], [2.71, 8.753, 23.4], [1.287, 3.663, 19.156], [0.978, 8.735, 19.788], [0.958, 6.168, 22.298], [6.21, 8.754, 23.401], [0.958, 0.917, 22.299], [2.709, 7.284, 22.008], [4.459, 10.047, 23.775], [2.736, 0.995, 18.195], [9.7, 0.579, 18.031], [2.706, 9.852, 19.56], [7.801, 2.846, 16.609], [7.958, 0.918, 22.3], [4.459, 6.168, 22.298], [6.2, 9.67, 19.709], [4.418, 2.846, 16.663], [3.122, 1.548, 14.973], [0.369, 9.367, 11.913], [4.669, 8.509, 16.177], [4.733, 7.715, 11.093], [2.838, 8.212, 14.711], [6.697, 9.409, 16.127], [9.433, 2.923, 19.014], [2.84, 3.854, 14.166], [9.383, 6.663, 14.594], [5.272, 0.308, 14.903], [6.122, 4.597, 15.876], [2.049, 10.232, 14.737], [6.976, 10.504, 12.861], [4.152, 5.968, 16.164], [9.354, 2.828, 14.913], [2.579, 8.589, 17.834], [2.136, 4.842, 16.179], [6.309, 8.303, 18.143], [9.636, 8.41, 18.054]]}, "notes_on_the_results": {"known_limit": "Where our DFT code holds a lanthanide's 4f shell in the core, it uses pslibrary's PAW files with an added f projector. That projector was set by agreement with VASP, so a repeat in VASP isn't wholly independent. "}, "run_times": ["melt and quench of 2 cells with the learned potential PET-MAD, 64 runs (164 atoms): 2,258 to 6,462 s each on 4 vCPUs (AMD EPYC, Intel Xeon).", "r²SCAN relaxation in our DFT code, 128 runs (164 atoms): 135 to 974 s each on 16 vCPUs (AMD EPYC, Intel Xeon).", "HSE06 single point in our DFT code, 4 runs (164 atoms): 419 to 680 s each on 16 vCPUs (AMD EPYC, Intel Xeon)."]}